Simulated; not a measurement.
{"formula": "Ca3ZrSi2O9", "space_group": "P2_1/c", "property": "point defect", "of": {"defect": "Si on Zr's site"}, "method": {"name": "r²SCAN supercell at one k-point, searched from several starting structures in PBEsol, corrected for its size, and set against HSE06's band edges", "program": "VASP 6.6.1, with our DFT code for the band edges and the permittivity, and pydefect 0.10.1 for the correction"}, "notes": ["Charges from +4 to −2 were calculated, in a supercell of 120 atoms whose images lie 12.6 Å apart. There, at one mean-value k-point, away from Γ, VASP relaxed 23 defect structures with PBEsol, and then, with r²SCAN, the best at each charge that the defect held. A relaxation stops, often at its first step in the second functional, once it is predicted to gain under 4 meV more in the first or 8 meV in the second, and that gain is counted. One that runs out of steps may have up to 50 meV left. The size correction (after Kumagai and Oba) uses a static permittivity of 10.1 to 12.6 by axis.", "O₂ is taken as no richer than at 1000 K and 1 bar, and all else is at 0 K.", "An electron that might trap itself beside it wasn't sought. This Si has no valence electron left to give once the defect's charge is 0, so at +2 the further holes are on the host's atoms. Only the nearest neighbours are listed, so longer bonds may be left out. HSE06 often makes so wide a gap too narrow, by a few tenths of an eV or, in the widest, by over 2 eV, so levels may lie further from one edge or both than is given, and one just inside the true gap may be missed. The edges' error also passes into the formation energies of charged states, and of those with a shallow or localised carrier.", "The remaining notes are on the crystal's structure and ground state.", "The gap in r²SCAN is typically 20 to 30% too narrow, by our tests."], "caution": "Some of these results are doubtful; see the notes after them.", "values": {"host_band_gap_eV": 6.33, "stable_charges": [0], "further_charges_may_be_stable": true, "transition_levels": [], "formation_energy_with_fermi_level_at_valence_band_top_eV": {"0": 2.2}, "formation_energy_with_fermi_level_in_mid_gap_eV": 2.2, "growth_for_these_energies": {"favours_the_defect": "most", "chemical_potentials_from_elements_at_0_K_eV": {"Si": -0.05, "Zr": -1.91}, "in_equilibrium_with": ["solid CaSiO₃ from the Materials Project"]}, "opposite_growth": {"chemical_potentials_from_elements_at_0_K_eV": {"Si": -0.22, "Zr": -1.74}, "in_equilibrium_with": ["solid Ca₂SiO₄ from the Materials Project", "solid Ca₂Zr₇O₁₆ (structure by analogy)"], "adds_to_formation_energy_eV": 0.35}}, "structure": {"cell": {"a": 7.374, "b": 10.181, "c": 10.425, "beta": 91.09}, "sites": [["Ca", "4e", 0.1183, 0.1721, 0.0883], ["Ca", "4e", 0.3646, 0.0788, 0.3871], ["Ca", "4e", 0.3732, 0.6955, 0.4003], ["Zr", "4e", 0.1228, 0.5643, 0.1149], ["Si", "4e", 0.1674, 0.6234, 0.6833], ["Si", "4e", 0.4017, 0.1352, 0.809], ["O", "4e", 0.0856, 0.0047, 0.2532], ["O", "4e", 0.095, 0.111, 0.511], ["O", "4e", 0.1063, 0.7363, 0.2436], ["O", "4e", 0.1418, 0.6191, 0.5308], ["O", "4e", 0.3061, 0.5002, 0.2631], ["O", "4e", 0.3425, 0.6083, 0.0154], ["O", "4e", 0.3557, 0.235, 0.2246], ["O", "4e", 0.3792, 0.1679, 0.9585], ["O", "4e", 0.3834, 0.6063, 0.7265]], "relaxed_in": "r²SCAN", "starting_structure": "a measured one from the Crystallography Open Database"}, "ground_state": {"method": "r²SCAN", "program": "our DFT code", "energy_above_hull_meV_per_atom": 0, "magnetic_order": "none"}, "notes_on_the_results": {"notes": ["Aligned by the mean electrostatic potential, HSE06's valence-band top lies 0.77 eV below r²SCAN's, and its conduction-band bottom 0.36 eV above r²SCAN's, whose gap is 5.21 eV with the supercell's settings. Unless it is said below, a deep level stays put while those edges move, so its depth changes by that edge's shift.", "At a charge of 0, it has 6 O at 1.73 to 1.95 Å, where Zr had 6 O at 1.99 to 2.21 Å. At a charge of −1, with one unpaired electron and 83% of the atoms' spin on one Zr, it has 6 O at 1.75 to 1.99 Å, where Zr had 6 O at 1.99 to 2.21 Å. At a charge of +1, with one unpaired electron and 66% of the atoms' spin on one O, it has 6 O at 1.77 to 1.93 Å, where Zr had 6 O at 1.99 to 2.21 Å, and lies 0.3 Å off the site. At a charge of +2, it has 6 O at 1.69 to 1.94 Å, where Zr had 6 O at 1.99 to 2.21 Å, and lies 0.4 Å off the site, and one O atom has moved 0.9 Å towards the defect's site, and two O have formed a bond of 1.55 Å. At a charge of −2, it has 3 O at 1.75 to 1.87 Å, where Zr had 6 O at 1.99 to 2.21 Å (of which 3 O are now 2.81 to 2.92 Å away), and lies 0.5 Å off the site.", "The following capture's numbers are only for information, and aren't settled, since the energy of one of its two charges isn't. At a charge of +1 the defect can capture an electron from the conduction-band bottom, which frees 5.05 eV. The atoms then move, by 2.6 amu^½ Å in mass-weighted distance, and give 1.38 eV to phonons, so the emission peaks at 3.67 eV. Of that relaxation, 0.41 eV is the correction for the cell's size, mostly for the ions' polarisation beyond it. The motion and its forces are only those within the cell. By the forces that set off that motion, the phonons' mean energy is 67 meV, and so the Huang–Rhys factor is 21. That makes the band 0.72 eV wide at half its height in the cold, and 0.77 eV at 300 K. The two states' parabolas cross 2.4 eV up, which is the classical barrier to capture without light. Any error in HSE06's gap passes into these energies.", "At a charge of +1, but for the move of the valence-band top to HSE06's, holes are bound hardly more deeply than in the perfect crystal, if at all, and may lie on the host. So that charge isn't counted. At a charge of −1, but for the move of the conduction-band bottom to HSE06's, electrons are bound hardly more deeply than in the perfect crystal, if at all, and may lie on the host. So that charge isn't counted. Whether a charge more positive than 0 is stable isn't known, since that turns on an energy that this method can't give. Whether a charge more negative than 0 is stable isn't known, since that turns on an energy that this method can't give.", "These numbers aren't settled, and are only for information. With the Fermi level at the valence-band top, the formation energy came out at 0.01 eV at a charge of +3, 0.42 eV at +2, 0.92 eV at +1, 7.72 eV at −1 and 13.60 eV at −2. Counted from the valence-band top, the runs put the level (+3/+2) at 0.40 eV, the level (+2/+1) at 0.51 eV, the level (+1/0) at 1.28 eV, the level (0/−1) at 5.52 eV and the level (−1/−2) at 5.87 eV."], "on_the_method": {"known_error": "This sort of defect wasn't checked systematically, but donors' levels deeper than 0.1 eV were 0.4 eV from measured ones on average, and anion vacancies' 0.6 eV; formation energies were 0.5 eV off for Schottky and Frenkel pairs, nearly all in halides, and a like calculation of neutral oxygen vacancies was 0.8 eV off."}}, "run_times": {"this_property": ["Our DFT code, r²SCAN single point (60 atoms, 12 k-points): 11 s on 16 vCPUs (AMD EPYC).", "Our DFT code, HSE06 single point with band energies (60 atoms, 12 k-points, bands at 4 k-points): 5.7 min on 32 vCPUs (AMD EPYC).", "Our DFT code, r²SCAN single point with band energies (60 atoms, 36 k-points, bands at 4 k-points): 20 s on 16 vCPUs (AMD EPYC).", "Our DFT code, r²SCAN DFPT Γ-point phonons, permittivity and Born charges with their ground state (60 atoms, 12 k-points, further k-points of its own for the field's response): 5.7 min on 16 vCPUs (AMD EPYC).", "pydefect, finite-size charge corrections, 26 runs: 2 to 5 s each on 4 vCPUs, summing to 77 s.", "Its runs, timed or not, include those on the perfect crystal, and any on an element, but not those behind its hull of competing phases."]}}